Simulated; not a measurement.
{"formula": "SrBeHf2N4", "space_group": "Cmcm", "property": "relaxed structure and formation energy", "method": {"name": "r²SCAN", "program": "dft", "known_error": "On compounds other than oxides and halides in our tests, it missed measured formation enthalpies by 0.06 eV per atom and volumes by 1.6% on average. Its competing phases and elements may have used any of our builds. Put on one zero, their energies agreed within 0.13 meV per atom in nine of ten, but about one magnetic run in fifty ended in another state."}, "notes": ["A learned potential took the relaxation's first steps, and DFT finished it. No distortion of lower symmetry was looked for, except any that an order of spins or orbitals brings, so the crystal may be unstable against one.", "The values with spin–orbit coupling rest on a further run, with no atom moved. All the others leave it out.", "The hull is built from a list of measured and predicted phases of these elements, in the same method. Most of those were relaxed by a learned potential and then loosely by DFT, which in a few left the potential's cell as it was.", "In our tests the cohesive energies of 22 transition metals missed by 0.4 eV per atom on average, and a compound carries its elements' errors in proportion.", "A label such as N1 counts that element's sites, in the structure's order.", "The formation energy is relative to fcc Sr (ferromagnetic in r²SCAN, unlike the real metal; the moments lower that metal by about 8 meV per Sr atom), hcp Be, hcp Hf and N₂ molecules.", "Our list of phases has no other structure of this formula, so none was compared."], "structure": {"cell": {"a": 3.235, "b": 10.961, "c": 10.811}, "sites": [["Sr", "4c", 0, 0.0986, 0.25], ["Be", "4c", 0, 0.824, 0.25], ["Hf", "8f", 0, 0.3651, 0.0547], ["N", "4a", 0, 0, 0], ["N", "4c", 0, 0.4093, 0.25], ["N", "8f", 0, 0.2563, 0.6134]], "relaxed_in": "r²SCAN", "before_relaxation": {"source": "a calculated one from the Alexandria database", "space_group": "Cmcm", "cell": {"a": 3.247, "b": 10.995, "c": 10.846}, "sites": [["Sr", "4c", 0, 0.0987, 0.25], ["Be", "4c", 0, 0.8246, 0.25], ["Hf", "8f", 0, 0.365, 0.0547], ["N", "4a", 0, 0, 0], ["N", "4c", 0, 0.4094, 0.25], ["N", "8f", 0, 0.2563, 0.6133]]}}, "values": {"formation_energy_eV_per_atom": -1.744, "energy_above_hull_meV_per_atom": 0, "cohesive_energy_eV_per_atom": 6.43, "band_gap_eV": 1.0, "gap_is_direct": false, "least_direct_gap_eV": 1.25, "density_g_per_cm3": 8.83, "volume_Å3_per_atom": 11.98, "magnetic_order": "none", "formation_energy_with_spin_orbit_eV_per_atom": -1.742, "band_gap_with_spin_orbit_eV": 0.98, "least_direct_gap_with_spin_orbit_eV": 1.25, "dimensions_of_bonding": 3, "is_polar": false, "nearest_neighbours_Å": {"Be–N": 1.72, "Hf–N": 2.17, "Sr–N": 2.63}, "neighbours": {"Sr": "8 N (2 at 2.63, 4 at 2.71 and 2 at 2.91 Å) [1 more N at 3.40 Å]", "Be": "4 N (2 at 1.72 and 2 at 1.87 Å) [BeN₄ tetrahedron, angles 105 to 120°]", "Hf": "6 N (2 at 2.17, 2 at 2.19 and 2 at 2.27 Å), 2 Be at 2.70 Å and 5 Hf (1 at 3.19, 2 at 3.22 and 2 at 3.23 Å) [HfN₆ octahedron, angles 82 to 98°]", "N1": "4 Hf at 2.27 Å and 2 Sr at 2.91 Å", "N2": "2 Be at 1.87 Å (120° apart), 2 Hf at 2.17 Å and 2 Sr at 2.63 Å", "N3": "1 Be at 1.72 Å, 3 Hf (1 at 2.17 and 2 at 2.19 Å) and 2 Sr at 2.71 Å"}, "shortest_distances_of_other_pairs_Å": {"Sr–Be": 2.95, "Sr–Sr": 3.23, "Be–Be": 3.23, "Sr–Hf": 3.6}, "lowest_mixture_of_other_formulas": [{"formula": "SrHf4N6", "space_group": "Cmcm", "share_of_atoms": 0.688, "formation_energy_eV_per_atom": -1.823, "structure_is_from": "Alexandria"}, {"formula": "SrBe2N2", "space_group": "I4/mcm", "share_of_atoms": 0.312, "formation_energy_eV_per_atom": -1.223, "structure_is_from": "the Materials Project"}], "energy_above_that_mixture_meV_per_atom": -109}, "notes_on_the_results": {"notes": ["Through its 8 N, Sr shares faces with 2 Sr, edges with 3 Be and 10 Hf, and corners with 2 Sr, 2 Be and 4 Hf. Through its 4 N, Be shares edges with 3 Sr and 4 Hf, and corners with 2 Sr, 2 Be (Be–N–Be 120°) and 2 Hf. Through its 6 N, Hf shares edges with 5 Sr, 2 Be and 5 Hf, and corners with 2 Sr, 1 Be and 3 Hf (Hf–N–Hf 154 to 180°).", "The relaxed crystal is itself among the listed phases, one from Alexandria.", "No moments survive from a start with parallel spins.", "The band gap is indirect, from Γ to the zone-boundary point k = (0, 1, 0). The least direct gap lies at a point near k = (0, 1, 0.17). Here k is in the reciprocal axes of the conventional cell.", "At its size, the gap in r²SCAN is typically 20 to 40% too narrow, by our tests, and can be under half the real one."]}, "run_times": {"relaxation_and_ground_state": ["The learned potential PET-MAD, first guess at the structure, which DFT may not use (16 atoms): 10 s on 4 vCPUs (Intel Xeon).", "r²SCAN single point, 3 runs (16 atoms): from 15 s (80 k-points) to 42 s (192 k-points) on 4 vCPUs (Intel Xeon), summing to 84 s.", "r²SCAN relaxation (16 atoms, 96 k-points, 6 steps): 15 s on 16 vCPUs (Intel Xeon).", "r²SCAN single point with band energies (16 atoms, 180 k-points, bands at 124 k-points): 28 s on 16 vCPUs (Intel Xeon).", "r²SCAN single point with band energies (16 atoms, 180 k-points, bands at 15 k-points): 28 s on 4 vCPUs (Intel Xeon).", "r²SCAN+SOC single point with band energies (16 atoms, 80 k-points, bands at 10 k-points): 18 s on 16 vCPUs (Intel Xeon).", "Together these used 24 vCPU-minutes."]}}